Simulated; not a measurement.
{"formula": "Y2Ru2Sn", "space_group": "C2/c", "property": "Bader charges", "method": {"name": "r²SCAN, with Bader's analysis of the density", "program": "our DFT code", "known_error": "In our tests on over 100 crystals, our DFT code's and VASP's mean charges of an element differed by 0.01 e in the median, and by about 0.3 e at most, in perchlorates, where our DFT code's match a calculation with all the electrons."}, "notes": ["A Bader charge is not an oxidation state: in a salt it's usually smaller, and in an alloy it also counts how the atoms share the space.", "Our own script averages the atoms' charges, and gives any maximum of the density on a bond between two like atoms of a non-metal or metalloid to those atoms.", "Electrons between the atoms, as in an electride, count as an atom's unless the density has a maximum there.", "The values leave out spin–orbit coupling."], "structure": {"cell": {"a": 10.053, "b": 5.524, "c": 8.068, "beta": 105.68}, "sites": [["Y", "8f", 0.145, 0.157, 0.1458], ["Ru", "8f", 0.1451, 0.3424, 0.5103], ["Sn", "4e", 0, 0.6378, 0.25]], "relaxed_in": "r²SCAN", "starting_structure": "a calculated one from the Alexandria database"}, "values": {"mean_charges_e": {"Y": 1.61, "Ru": -1.38, "Sn": -0.46}, "mean_basin_volumes_Å3": {"Y": 16.1, "Ru": 25.1, "Sn": 25.5}}, "ground_state": {"method": "r²SCAN", "program": "our DFT code", "energy_above_hull_meV_per_atom": 20, "magnetic_order": "none"}, "run_times": {"this_property": ["Our DFT code, r²SCAN single point with Bader charges (10 atoms, 405 k-points): 14 s on 16 vCPUs (AMD EPYC)."]}}